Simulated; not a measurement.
{"formula": "AgSeO4", "space_group": "P-1", "property": "electric field gradients and quadrupole couplings", "method": {"name": "r²SCAN", "program": "dft", "known_error": "In our tests on 74 crystals, none a known magnet or with a U, 83 quadrupole couplings lay typically 10% from the measured ones, but small ones can be far off, and in four salts with nearly degenerate d orbitals Fe's Mössbauer splittings were mostly 1.6 to 3 times too large."}, "notes": ["The gradients are for atoms at rest. Vzz is the tensor's principal value of largest size. A coupling is the size of eQVzz/h, for the isotope's tabulated quadrupole moment Q (Stone, IAEA, INDC(NDS)-0833, 2021). A site's number counts its element's sites in the structure's order.", "The gradients are those of the magnetic state, whose order, uneven filling of the orbitals or slight distortion can give a site a gradient or an asymmetry that the structure's symmetry forbids. Where it makes a site's atoms differ, the largest is given. An NQR line leaves out the hyperfine field of that order, which would split it.", "The remaining notes are on the crystal's structure and ground state.", "r²SCAN can choose the wrong magnetic order, or give one to a crystal that really has none."], "caution": "The crystal's structure or ground state is in some doubt; see the notes after the results.", "values": {"sites": {"Ag1": {"Vzz_1e21_V_per_m2": -1.89, "asymmetry": 0.36}, "Ag2": {"Vzz_1e21_V_per_m2": -3.55, "asymmetry": 0.33}, "Se": {"Vzz_1e21_V_per_m2": -0.87, "asymmetry": 0.66}, "O1": {"Vzz_1e21_V_per_m2": 16.7, "asymmetry": 0.52, "Vzz_axis": "towards a neighbouring Se", "isotope": "17O", "quadrupole_coupling_size_MHz": 10.4, "highest_NQR_line_MHz": 2.97}, "O2": {"Vzz_1e21_V_per_m2": 16.6, "asymmetry": 0.56, "Vzz_axis": "towards a neighbouring Se", "isotope": "17O", "quadrupole_coupling_size_MHz": 10.3, "highest_NQR_line_MHz": 2.93}, "O3": {"Vzz_1e21_V_per_m2": 16.8, "asymmetry": 0.51, "Vzz_axis": "towards a neighbouring Se", "isotope": "17O", "quadrupole_coupling_size_MHz": 10.4, "highest_NQR_line_MHz": 2.98}, "O4": {"Vzz_1e21_V_per_m2": 17.4, "asymmetry": 0.47, "Vzz_axis": "towards a neighbouring Se", "isotope": "17O", "quadrupole_coupling_size_MHz": 10.8, "highest_NQR_line_MHz": 3.1}}}, "structure": {"cell": {"a": 4.879, "b": 4.984, "c": 8.194, "alpha": 74.89, "beta": 84.92, "gamma": 72.32}, "sites": [["Ag", "1a", 0, 0, 0], ["Ag", "1f", 0.5, 0, 0.5], ["Se", "2i", 0.0767, 0.6049, 0.7375], ["O", "2i", 0.1058, 0.2561, 0.7619], ["O", "2i", 0.2216, 0.6353, 0.9046], ["O", "2i", 0.2624, 0.1909, 0.2704], ["O", "2i", 0.2524, 0.6929, 0.5603]], "relaxed_in": "r²SCAN", "starting_structure": "a calculated one from the Open Quantum Materials Database"}, "ground_state": {"method": "r²SCAN", "program": "dft", "energy_above_hull_meV_per_atom": 28, "magnetic_order": "antiferromagnetic"}, "notes_on_the_results": {"notes": ["By Löwdin's projections, O1's p orbital along the axis of Vzz holds 1.37 electrons, and the two across it 1.79 each on average; O3's p orbital along the axis of Vzz holds 1.37 electrons, and the two across it 1.78 each on average; O4's p orbital along the axis of Vzz holds 1.36 electrons, and the two across it 1.79 each on average. These counts move charge from anions to cations, so they compare only between sites with like neighbours, and to about 0.03 electron. In our tests such counts followed large changes of a gradient, but not always those of about 10%.", "The remaining notes are on the crystal's structure and ground state.", "Another structure of this formula, one built by analogy with a form of CuSeO₄, in space group Pnma, lies 8 meV per atom below the crystal.", "Without a U, the gap in r²SCAN of a compound with moments on an open d shell can be several times too narrow."]}, "run_times": {"this_property": ["r²SCAN single point with electric field gradients (24 atoms, 112 k-points, spin-polarised): 35 s on 16 vCPUs (AMD EPYC).", "r²SCAN single point (24 atoms, 112 k-points, spin-polarised): 47 s on 16 vCPUs (AMD EPYC).", "Together these used 22 vCPU-minutes."]}}